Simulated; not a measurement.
{"formula": "Y4RuAl12", "space_group": "Im-3m", "property": "relaxed structure and formation energy", "method": {"name": "r²SCAN", "program": "dft", "known_error": "On alloys and other crystals with few anions or none in our tests, it missed measured formation enthalpies by 0.05 eV per atom and volumes by 1.5% on average. Its competing phases and elements may have used any of our builds. Put on one zero, their energies agreed within 0.13 meV per atom in nine of ten, but about one magnetic run in fifty ended in another state."}, "notes": ["A learned potential took the relaxation's first steps, and DFT finished it. No distortion of lower symmetry was looked for, except any that an order of spins or orbitals brings, so the crystal may be unstable against one.", "The hull is built from a list of measured and predicted phases of these elements, in the same method. Most of those were relaxed by a learned potential and then loosely by DFT, which in a few left the potential's cell as it was.", "In our tests the cohesive energies of 22 transition metals missed by 0.4 eV per atom on average, and a compound carries its elements' errors in proportion.", "The states at the Fermi level are averaged over about 0.1 eV.", "A label such as Al1 counts that element's sites, in the structure's order.", "The formation energy is relative to hcp Y (ferromagnetic in r²SCAN, unlike the real metal; the moments lower that metal by about 40 meV per Y atom), hcp Ru and fcc Al.", "Our list of phases has no other structure of this formula, so none was compared."], "values": {"formation_energy_eV_per_atom": -0.528, "energy_above_hull_meV_per_atom": 46, "cohesive_energy_eV_per_atom": 4.4, "band_gap_eV": 0.0, "states_at_fermi_level_per_eV_per_atom": 0.43, "unenhanced_sommerfeld_coefficient_mJ_per_K2_per_mol_of_atoms": 1.01, "density_g_per_cm3": 4.05, "volume_Å3_per_atom": 18.8, "magnetic_order": "none", "dimensions_of_bonding": 3, "is_polar": false, "nearest_neighbours_Å": {"Ru–Al": 2.45, "Al–Al": 2.85, "Y–Al": 3.05}, "neighbours": {"Y": "12 Al (6 at 3.05 and 6 at 3.06 Å) [cuboctahedron]", "Ru": "6 Al at 2.45 Å [octahedron]", "Al1": "8 Al (4 at 2.85 and 4 at 3.05 Å) and 4 Y at 3.05 Å [cuboctahedron]", "Al2": "1 Ru at 2.45 Å, 4 Al at 2.85 Å and 4 Y at 3.06 Å"}, "shortest_distances_of_other_pairs_Å": {"Y–Ru": 3.73}, "lowest_mixture_of_other_formulas": [{"formula": "YAl2", "space_group": "Fd-3m", "share_of_atoms": 0.618, "formation_energy_eV_per_atom": -0.581, "structure_is_from": "the Materials Project"}, {"formula": "YRu2Al10", "space_group": "Cmcm", "share_of_atoms": 0.382, "formation_energy_eV_per_atom": -0.561, "structure_is_from": "the Materials Project"}], "energy_above_that_mixture_meV_per_atom": 46}, "structure": {"cell": {"a": 8.614}, "sites": [["Y", "8c", 0.25, 0.25, 0.25], ["Ru", "2a", 0, 0, 0], ["Al", "12d", 0.25, 0, 0.5], ["Al", "12e", 0.2839, 0, 0]], "relaxed_in": "r²SCAN", "before_relaxation": {"source": "a calculated one from the Alexandria database", "space_group": "Im-3m", "cell": {"a": 8.652}, "sites": [["Y", "8c", 0.25, 0.25, 0.25], ["Ru", "2a", 0, 0, 0], ["Al", "12d", 0.25, 0, 0.5], ["Al", "12e", 0.2852, 0, 0]]}}, "notes_on_the_results": {"notes": ["No moments survive from a start with parallel spins."]}, "run_times": {"relaxation_and_ground_state": ["The learned potential PET-MAD, first guess at the structure, which DFT may not use (17 atoms): 11 s on 4 vCPUs (AMD EPYC).", "r²SCAN single point, 3 runs (17 atoms): from 7 s (5×5×5 k-mesh, light settings) to 11 s (3×3×3 k-mesh, spin-polarised) on 4 vCPUs (AMD EPYC), summing to 27 s.", "r²SCAN single point (17 atoms, 9×9×9 k-mesh): 7 s on 16 vCPUs (AMD EPYC).", "r²SCAN relaxation (17 atoms, 5×5×5 k-mesh, 4 steps): 7 s on 16 vCPUs (AMD EPYC).", "r²SCAN single point with band energies (17 atoms, 6×6×6 k-mesh, bands at 47 k-points): 8 s on 16 vCPUs (AMD EPYC).", "Together these used 8.4 vCPU-minutes."]}}